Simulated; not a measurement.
{"property": "XPS core-level shifts at a defect", "host": "monoclinic HfO₂", "formula": "HfO2", "space_group": "P2_1/c", "defect": "C on a site of O next to La on a site of Hf", "symbol": "C_O–La_Hf(+3)", "charge": 3, "series": ["Core-level shifts of C in monoclinic HfO₂", "Core-level shifts of the host's atoms around a guest on a site of O next to La on a site of Hf in monoclinic HfO₂"], "method": "Every value is calculated by DFT, and not measured, in the plane-wave PAW program VASP 6.6.1. The cell has 144 sites, on a lattice from r²SCAN in our DFT code, with one mean-value k-point, a cutoff of 410 eV and the PAW files C, Hf_sv_GW, La and O. The start is the lowest state of this charge in an earlier search of many sites, shapes and spins, in r²SCAN and HSE06. Its relaxation is in the meta-GGA r²SCAN, as a closed shell. That state's bonds, charges and core levels are used to choose at most three atoms, within 5.5 Å of the defect. On that structure, r²SCAN, the screened hybrid HSE06 and the GGA PBEsol give each one's binding energy as the difference of two total energies (ΔSCF), without and with a whole core hole. Its electron leaves the cell, the valence electrons relax, and the atoms and the other core electrons are held. The hole has no spin, and there is no spin–orbit coupling. Such an energy holds a constant of the PAW file, so only its shift is given, from a reference in the same supercell. Our own code aligns each cell with the perfect one by its far atoms' core levels, and takes out the potential of a charged defect's images, as Kumagai and Oba's point charges (Phys. Rev. B 89, 195205) in the crystal's calculated static permittivity. Bader charges are from critic2, with the smooth valence density summed in the whole density's basins, so they can differ from all-electron ones. The warm-ups start from neutral atoms' density, which in a charged cell draws a harmless warning from VASP's mixer (BRMIX).", "definitions": "A positive shift is to a higher binding energy. It's that between two peaks of one sample, with one Fermi level, in the limit of few defects. A defect that moves the Fermi level also moves all the peaks together, which isn't counted. A charged defect's own potential is counted, with no screening by free carriers or by a nearby defect of the other sign. The initial-state part is from the Kohn–Sham core level in the ground state, and the screening part is the rest, which is negative where the electrons screen the hole better than at the reference. The final state is the one that an SCF with a closed shell reached, and there are no satellites, widths or intensities. Few atoms lie beside a dilute defect, so a shift doesn't show that its peak could be seen. A small v is a vacancy.", "lab_check": "This method missed its lab check, whose mark was a mean miss of 25%. On 36 shifts of a host's atom with one or two known bonds changed, r²SCAN's mean miss was 0.63 eV, or 56% of the measured shifts' mean size (59% in HSE06 and 52% in PBEsol). Of the 34 that were measured at 0.3 eV or more, it gave 33 the right sign and 1 almost no shift, but it gave the smaller shift of Si–H in silicon the wrong sign. All are lines of O, C, Si, Ge or As, so no metal's line was checked, and none was measured at a lone defect in a bulk crystal. They are of the same bond at a surface, at an interface or in a film, where its strain, screening and charge differ. Our shift was too large in 13 of the 14 where our defect was charged (mostly O–H), and too small in 15 of the 22 where it was neutral. On 6 shifts between two forms of a guest, mostly in heavily doped or implanted samples, r²SCAN's mean miss was 2.55 eV (89%), with every sign right. Most of that miss is from two shifts in SiO₂ between forms of opposite charge, which it made about 2.5 times too large.", "known_error": "In our tests in r²SCAN, a cell about twice as large moved 35 shifts at 16 charged defects by a mean 0.02 eV (1.5% of their mean size) and at most 0.08, and 12 shifts at 6 neutral ones by a mean 0.04 eV (6%) and at most 0.15, at a deep defect in silicon. A cutoff of 600 eV with harder PAW files for the light elements moved 20 shifts by a mean 0.01 eV (0.7%). Like atoms' core levels in the perfect cells differ by up to 0.04 eV, and mostly by under 0.01, so a shift of under 0.1 eV means little. Searching 61 defects again, with three times the random moves, found a lower state at 7 of their 183 stable charges (4%).", "notes": ["La's own line isn't given, as charge that falls into its 4f shell splits that line.", "In our tests on a few gas molecules, this PAW file for Hf, with its frozen core, made Hf 4f shifts from the HfO₂ molecule's line about 0.3 eV (19%) larger than all-electron ΔSCF's in PySCF."], "lines": [{"line": "C 1s", "atom": "C1", "which": "the defect's own C", "neighbours_in_r²SCAN": "2 O at 1.30 to 1.33 Å and 2 Hf at 2.38 to 2.65 Å", "Bader_charge_in_r²SCAN_e": 1.14, "against": "the line of C_i(+4) in the same crystal", "note": "With the hole the lowest empty level lies only 0.04 eV in r²SCAN and 0.04 eV in PBEsol above the highest filled one, at this k-point, and the far atoms feel only part of the charge that they do of a hole in the perfect crystal (64% in r²SCAN and 59% in PBEsol). So some charge may have fallen towards that hole, or another final state may lie close by, and this shift is less sure.", "shift_eV": {"r²SCAN": -3.12, "HSE06": -2.73, "PBEsol": -3.06}, "agreement_between_methods": "The three methods agree on the sign. They span 0.39 eV, or 13% of their mean size.", "parts_in_r²SCAN_eV": {"initial_state": -2.55, "screening": -0.57}, "alignment_and_images_included_in_r²SCAN_eV": -0.12, "reference_sites_in_r²SCAN": [{"neighbours": "4 O at 1.39 to 1.43 Å and 4 Hf at 2.61 to 2.81 Å", "Bader_charge_e": 2.1}]}, {"line": "Hf 4f", "atom": "Hf6", "which": "the Hf whose bonds the defect changes most, or one of several such, which is on or near a site of its own, 2.2 Å from the nearest part of the defect", "neighbours_in_r²SCAN": "6 O at 2.07 to 2.22 Å and 1 C at 2.38 Å", "Bader_charge_in_r²SCAN_e": 2.59, "against": "the line of Hf in the perfect crystal", "shift_eV": {"r²SCAN": 0.53, "HSE06": 0.56, "PBEsol": 0.49}, "agreement_between_methods": "The three methods agree on the sign. They span 0.07 eV, or 13% of their mean size.", "parts_in_r²SCAN_eV": {"initial_state": 0.58, "screening": -0.05}, "alignment_and_images_included_in_r²SCAN_eV": 0.65, "reference_sites_in_r²SCAN": [{"neighbours": "7 O at 2.04 to 2.25 Å", "Bader_charge_e": 2.65}]}, {"line": "O 1s", "atom": "O10", "which": "the O whose bonds the defect changes most, or one of several such, which is on or near a site of its own, 2.4 Å from the nearest part of the defect", "neighbours_in_r²SCAN": "2 Hf at 1.96 to 2.11 Å and 1 La at 2.39 Å", "Bader_charge_in_r²SCAN_e": -1.28, "against": "the line of O on the same kind of site in the perfect crystal", "shift_eV": {"r²SCAN": 0.56, "HSE06": 0.57, "PBEsol": 0.54}, "shift_from_the_mean_line_of_all_its_sites_eV": {"r²SCAN": 0.31, "HSE06": 0.31, "PBEsol": 0.3}, "agreement_between_methods": "The three methods agree on the sign. They span 0.03 eV, or 5% of their mean size.", "parts_in_r²SCAN_eV": {"initial_state": 0.65, "screening": -0.09}, "alignment_and_images_included_in_r²SCAN_eV": 0.64, "reference_sites_in_r²SCAN": [{"share": 0.5, "neighbours": "4 Hf at 2.14 to 2.25 Å", "Bader_charge_e": -1.35, "shift_from_the_mean_eV": 0.24}, {"is_this_atom's": true, "share": 0.5, "neighbours": "3 Hf at 2.04 to 2.14 Å", "Bader_charge_e": -1.29, "shift_from_the_mean_eV": -0.24}]}], "structure_in_r²SCAN": {"shape": "One C lies between the sites, with 2 O at 1.30 to 1.33 Å and 2 Hf at 2.38 to 2.65 Å. One La lies on a 7-fold site of Hf, with 7 O at 2.21 to 2.90 Å. A 3-fold site of O is empty, 2.12 Å from the C and 1.83 Å from the La. Those two atoms are 3.37 Å apart. The empty site of O is of kind 2 of 2, which has 3 Hf at 2.04 to 2.14 Å in the perfect crystal.", "largest_force_eV_per_Å": 0.03, "triplet_above_the_closed_shell_at_this_structure_and_k_point_eV": 2.69, "nearest_and_most_shifted_atoms": {"columns": "atom, x, y and z (Å from the defect's middle), Bader charge (e), and initial-state shift (eV; C 1s, Hf 4f and O 1s) from its own site in the perfect crystal, or for one of the defect's own atoms from its reference", "rows": ["C1 -0.399 -1.483 -0.889 +1.14 -2.55", "La2 0.975 1.197 0.624 +2.14 –", "O3 -0.208 -0.666 -1.887 -1.30 +3.61", "O4 0.184 -2.652 -1.148 -1.30 +3.27", "O5 -0.106 3.011 1.287 -1.28 +0.17", "Hf6 -1.820 -1.397 1.022 +2.59 +0.58", "O7 -0.776 -0.251 2.422 -1.34 +0.98", "O8 1.962 -0.269 2.058 -1.33 +0.32", "O9 -2.684 -0.129 -0.578 -1.37 +0.96", "O10 0.299 1.926 -1.547 -1.28 +0.65", "Hf11 -1.496 1.168 -1.782 +2.57 +0.69", "O12 2.305 2.450 2.245 -1.34 +0.27", "O13 2.368 -0.309 -0.711 -1.33 +0.51", "O14 2.725 2.512 -0.511 -1.34 +0.24", "O15 -2.484 -2.760 -0.453 -1.33 +0.69", "O16 -0.093 -2.488 1.421 -1.28 +0.57", "O17 -2.357 2.498 -0.453 -1.34 +0.86", "O18 0.816 -2.345 -3.822 -1.31 +0.87", "O19 -2.335 -0.091 -3.278 -1.35 +0.89", "O20 -2.057 2.489 -3.131 -1.31 +0.98"]}, "references": {"C_i(+4)": "One C lies between the sites, with 4 O at 1.39 to 1.43 Å and 4 Hf at 2.61 to 2.81 Å. Of the host's other atoms, these have drawn apart: Hf–O from 2.14 to 2.90 Å, O–Hf from 2.16 to 2.97 Å and Hf–O from 2.14 to 2.81 Å."}, "primitive_cell_Å": ["5.1136 0.0000 -0.0068", "0.0000 5.1816 0.0000", "-0.8647 0.0000 5.2237"], "supercell_matrix": [[-1, 2, -1], [1, 2, 1], [2, -1, -1]], "nearest_image_Å": 12.4}, "run_times": ["r²SCAN relaxation in VASP, with core levels and a triplet's single point, 2 runs (144 to 145 atoms): 564 to 1,510 s each on 16 vCPUs (AMD EPYC).", "r²SCAN relaxation of the perfect cell in VASP, with core levels and Bader charges (144 atoms): 341 s on 16 vCPUs (AMD EPYC).", "r²SCAN single point in VASP, and its Bader charges in critic2, 3 runs (144 to 145 atoms): 246 to 313 s each on 16 vCPUs (AMD EPYC).", "r²SCAN single points without a core hole and with each, in VASP, from a semilocal warm-up, 4 runs (144 to 145 atoms): 415 to 1,753 s each on 16 vCPUs (AMD EPYC, Intel Xeon).", "HSE06 single point without a core hole, in VASP, from a semilocal warm-up, 3 runs (144 to 145 atoms): 1,096 to 2,373 s each on 16 vCPUs (AMD EPYC, Intel Xeon).", "HSE06 single point with a core hole, in VASP, from a semilocal warm-up, 7 runs (144 to 145 atoms): 1,254 to 2,760 s each on 16 vCPUs (AMD EPYC, Intel Xeon).", "PBEsol single points without a core hole and with each, in VASP, from a semilocal warm-up, 4 runs (144 to 145 atoms): 272 to 1,462 s each on 16 vCPUs (AMD EPYC).", "PBEsol single point without a core hole, in VASP, from a semilocal warm-up (144 atoms): 222 s on 16 vCPUs (AMD EPYC)."]}